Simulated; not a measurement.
{"formula": "Zr3TiO8", "space_group": "I-42m", "property": "lattice thermal conductivity", "of": {"temperature_K": 300}, "method": {"name": "the phonons' Boltzmann equation by relaxation times, with three-phonon and isotope scattering, and wave-like tunnelling between branches, on forces from r²SCAN", "program": "The DFT code and phono3py 4.13, with our own scripts for the force constants", "known_error": "In our tests near 300 K, some in PBEsol, crystals that were too anharmonic for this method or had imaginary modes came out at 0.3 to 4 times the measured value."}, "notes": ["Zr and Ti are ordered here on sites with like surroundings, over which a real sample may mix them at random. The conductivity is the ordered model's. Scattering by disorder is left out, so the disordered alloy's may be several times lower, above all where it mixes unlike masses.", "Wavevectors q are in the reciprocal axes of the conventional cell.", "The remaining notes are on the crystal's structure and ground state.", "In a wide-gap oxide of Ti, V, Nb, Ta, Mo or W, the gap in r²SCAN is typically 0 to 15% below the measured edge of absorption, by our tests."], "caution": "Some of these results are doubtful; see the notes after them.", "structure": {"cell": {"a": 5.041, "c": 10.462}, "sites": [["Zr", "2a", 0, 0, 0], ["Zr", "4d", 0, 0.5, 0.25], ["Ti", "2b", 0, 0, 0.5], ["O", "8i", 0.2073, 0.2073, 0.1572], ["O", "8i", 0.2222, 0.2222, 0.4085]], "relaxed_in": "r²SCAN", "starting_structure": "a calculated one from the Materials Project"}, "values": {"conductivity_W_per_m_K": null}, "ground_state": {"method": "r²SCAN", "program": "dft", "energy_above_hull_meV_per_atom": 22, "magnetic_order": "none"}, "notes_on_the_results": {"notes": ["The conductivity isn't settled, since the fitted force constants give imaginary phonons, among them one of 21i cm⁻¹ at q = (2/7, 0, 0) (in the Brillouin zone of I-42m), with 47% of its kinetic energy on Zr and 45% on O, so the crystal may be unstable at 0 K in this method, though the error from the fit or the k-points can be as large in a soft mode.", "With the imaginary modes simply left out, phono3py gives 2.6 W/(m K) at 300 K, as a mean over directions, with principal values from 2.4 to 2.7. That is by relaxation times and tunnelling, and without four-phonon scattering. It may be far off, and counts as no value. In our test in DFT, five real crystals with modes of up to 110i cm⁻¹ came out at 0.3 to 1.9 times their measured conductivities.", "A separate calculation of its harmonic spectrum, by frozen waves, found no imaginary mode at its own wavevectors."]}, "run_times": {"this_property": ["Drawing of randomly displaced supercells: 1 s on 4 vCPUs (AMD EPYC).", "r²SCAN single point, 38 runs: from 8 s to 14 s (both of those: 60 atoms, 2×2×2 k-mesh) on 16 vCPUs (AMD EPYC), summing to 6.1 min.", "r²SCAN single point, 84 runs: from 9 s (48 atoms, 4 k-points) to 25 s (60 atoms, 6 k-points) on 4 vCPUs (AMD EPYC), summing to 21 min.", "r²SCAN DFPT permittivity and Born charges with their ground state (12 atoms, 75 k-points, 75-point k-mesh for the density and further k-points of its own for the field's response): 14 s on 4 vCPUs (Intel Xeon 6975P-C).", "phono3py, harmonic phonons, after a fit of force constants to given forces (12 atoms, 810 q-points): 54 s on 16 vCPUs (AMD EPYC).", "phono3py, phonon Boltzmann transport by relaxation times with three-phonon scattering, after a fit of force constants to given forces (12 atoms, 810 q-points): 1.7 min on 16 vCPUs (Intel Xeon).", "Together these used 3.7 vCPU-hours."]}}